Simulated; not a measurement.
{"formula": "TiAlSb", "space_group": "I4/mmm", "property": "Mössbauer parameters", "of": {"nucleus": "121Sb"}, "method": {"name": "r²SCAN", "program": "dft", "known_error": "In our tests its isomer shifts missed 16 measured ones by 0.5 mm/s on average, and its quadrupole couplings missed 83 measured ones of various elements, three of them Sb's, by 10% in the median."}, "notes": ["The parameters are for atoms at rest. Velocities are for the γ ray of 37.13 keV. The coupling is eQVzz, for the ground level's tabulated quadrupole moment Q of −543 mb (Stone, IAEA, INDC(NDS)-0833, 2021).", "The isomer shift is against InSb, from the density at the nucleus by a straight line that is fitted to the measured shifts of 16 sites. In our tests that line put InSb itself at +0.47 mm/s, and not at zero. How well it ranks similar crystals hasn't been tested.", "Spin–orbit coupling is left out, which can move the gradients at and beside Sb. In our tests it moved some heavy elements' by next to nothing, and Bi's in Bi₂Se₃ by over half."], "structure": {"cell": {"a": 4.23, "c": 13.066}, "sites": [["Ti", "4c", 0, 0.5, 0], ["Al", "4e", 0, 0, 0.1394], ["Sb", "4e", 0, 0, 0.3487]], "relaxed_in": "r²SCAN", "starting_structure": "a calculated one from the Alexandria database"}, "values": {"sites": {"Sb": {"isomer_shift_mm_per_s": 1.13, "quadrupole_coupling_mm_per_s": 5.35, "Vzz_1e21_V_per_m2": -12.2, "asymmetry": 0, "Vzz_axis": "along c (towards a neighbouring Al)"}}}, "ground_state": {"method": "r²SCAN", "program": "dft", "energy_above_hull_meV_per_atom": 98, "magnetic_order": "none"}, "notes_on_the_results": {"notes": ["By Löwdin's projections, Sb's valence shell holds 1.47 s and 3.52 p electrons, of which the p orbital along the axis of Vzz holds 1.25 electrons, and the two across it 1.14 each on average. These counts move charge from anions to cations, so they compare only between sites with like neighbours, and to about 0.03 electron. In our tests an imbalance of under 0.2 electron followed the gradient poorly. In a few test crystals an s electron was worth about −19 mm/s of shift, and a p electron +1."]}, "run_times": {"this_property": ["r²SCAN single point with electric field gradients (6 atoms, 4,000 k-points): 9 s on 16 vCPUs (AMD EPYC).", "r²SCAN single point with electric field gradients (6 atoms, 1,728 k-points): 14 s on 4 vCPUs (AMD EPYC).", "r²SCAN single point (6 atoms, 800 k-points): 11 s on 4 vCPUs (AMD EPYC).", "Together these used 4.1 vCPU-minutes."]}}